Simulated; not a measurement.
{"formula": "W2MoTe4Se2", "space_group": "P3m1", "property": "refractive index and optical absorption", "method": {"name": "r²SCAN with spin–orbit coupling, by independent particles, with the shift that would give HSE06's gap without the coupling, and without excitons, local fields or phonons", "program": "dft", "known_error": "In our tests it missed 15 measured gaps of compounds of Tl, Pb or Bi by 0.4 eV on average, mostly too low, and eight refractive indices were 4% too high."}, "notes": ["Each transition is smeared by 0.1 eV, which limits how well an onset is placed.", "The remaining notes are on the crystal's structure and ground state.", "The ground state's two gaps alone don't show whether spin–orbit coupling has inverted the bands.", "With spin–orbit coupling a gap in r²SCAN+rVV10 is usually too narrow, unless the bands are inverted, so it needn't be nearer the real one than the gap without."], "caution": "The crystal's structure or ground state is in some doubt; see the notes after the results.", "structure": {"cell": {"a": 3.451, "c": 21.481}, "sites": [["W", "1a", 0, 0, 0], ["W", "1b", "1/3", "2/3", 0.3173], ["Mo", "1a", 0, 0, 0.652], ["Te", "1a", 0, 0, 0.2319], ["Te", "1a", 0, 0, 0.4027], ["Te", "1b", "1/3", "2/3", 0.5668], ["Te", "1b", "1/3", "2/3", 0.7371], ["Se", "1b", "1/3", "2/3", 0.0752], ["Se", "1b", "1/3", "2/3", 0.9248]], "relaxed_in": "r²SCAN+rVV10", "starting_structure": "a calculated one from the Alexandria database"}, "values": {"refractive_index_at_long_wavelengths": 3.72, "electronic_permittivity": 13.8, "refractive_index_at_589_nm": 4.24, "refractive_index_at_589_nm_by_polarisation": {"across c": 4.57, "along c": 3.59}, "birefringence_at_long_wavelengths": 0.828, "birefringence_at_589_nm": 0.986, "abbe_number": null, "onset_of_direct_absorption_at_1_per_μm_eV": 1.21, "onset_above_band_gap_eV": 0.71, "onset_of_direct_absorption_at_10_per_μm_eV": 1.69, "direct_absorption_at_589_nm_per_μm": 28, "efficiency_of_an_ideal_solar_cell_0.5_μm_thick_by_direct_absorption_percent": 8.5}, "ground_state": {"method": "r²SCAN+rVV10", "program": "dft", "energy_above_hull_meV_per_atom": 51, "magnetic_order": "none"}, "notes_on_the_results": {"notes": ["Every transition is moved up by 0.27 eV, which without the coupling would make the least direct gap 0.74 eV, as in HSE06. The coupling narrows r²SCAN's least direct gap by 0.24 eV, to 0.23 eV, which the shift makes 0.49 eV. It narrows r²SCAN's band gap by 0.24 eV, and the same change turns the 0.74 eV in HSE06 into 0.49 eV.", "Direct absorption that is under 1 per μm, but can still matter in a thick piece, begins at the least direct gap of 0.49 eV.", "Some polarisation reaches 1 per μm at 1.18 eV, and at 1.61 eV all of them do, a spread of 0.43 eV. By axis, it is first reached at 1.18 eV across c and 1.61 eV along c.", "Up to 7 eV, the mean ε₂, smoothed by 0.1 eV, has peaks of 11 at 2.1 eV, 14 at 2.9 eV and 14 at 4.6 eV.", "Light of 589 nm lies above the direct gap, so the index there is the real part of a complex one, which we haven't tested and which can change fast with the wavelength. The mean index doesn't rise from 656 nm to 486, where it is 4.51 and 4.09, so it has no Abbe number.", "Sunlight (AM1.5G) offers 66.8 mA/cm² above the band gap of 0.49 eV, of which a film 500 nm thick on a mirror, with no reflection at its front, absorbs 40.9. With only the radiative loss of a perfect absorber with that gap, a film's efficiency would be 8.5%. That is as uncertain as the absorption near the edge.", "Without the coupling, by the same functional and shift, absorption would reach 1 per μm at 1.43 eV, which is 0.69 eV above its band gap of 0.74 eV; the spread between polarisations would be 0.38 eV; at 589 nm the absorption would be 27 per μm and the index 4.26; a film's efficiency would be 13.5%.", "Local fields would lower the index and the absorption most for light polarised perpendicular to its layers. In our tests on four layered semiconductors, that index less the one within the layers was 0.2 to 0.6 too high, so a large birefringence may be half the real one, and a small one many times too small or of the wrong sign. The shift exceeds the unshifted direct gap with the coupling, so the strength of the absorption near the edge is uncertain. The coupling could be strong enough here to have inverted the bands, which this crystal's symmetry wouldn't show. If it has, this isn't an ordinary insulator's spectrum.", "The onsets share the error of HSE06's gap. In our tests on 27 semiconductors to which it gave under 1 eV, HSE06 missed the measured gap by 0.2 eV on average.", "The remaining notes are on the crystal's structure and ground state.", "In r²SCAN+rVV10, a gap as narrow as this crystal's is often half the real one, or less."]}, "run_times": {"this_property": ["r²SCAN single point, 2 runs (9 atoms): 14 s (98 k-points) and 18 s (225 k-points) on 4 vCPUs (AMD EPYC).", "r²SCAN single point with band energies, 2 runs (9 atoms, 144 k-points): 17 s (bands at 10 k-points) and 42 s (bands at 78 k-points) on 4 vCPUs (AMD EPYC).", "HSE06 single point with band energies (9 atoms, 144 k-points, bands at 4 k-points): 88 s on 16 vCPUs (AMD EPYC).", "HSE06 single point (9 atoms, 144 k-points): 48 s on 16 vCPUs (AMD EPYC).", "r²SCAN+SOC single point with band energies (9 atoms, 144 k-points, with a search for the band edges over many further k-points): 34 s on 16 vCPUs (AMD EPYC).", "r²SCAN+SOC ground state and band symmetries (9 atoms, 128 k-points): 57 s on 16 vCPUs (AMD EPYC).", "r²SCAN+SOC single point with independent-particle optics (9 atoms, 225 k-points, 6,075-point k-mesh for the optics, 250 bands): 14 min on 16 vCPUs (AMD EPYC).", "r²SCAN single point with independent-particle optics (9 atoms, 225 k-points, 6,075-point k-mesh for the optics, 125 bands): 1.8 min on 16 vCPUs (AMD EPYC).", "r²SCAN single point with independent-particle optics (9 atoms, 200 k-points, 125 bands, k·p interpolation between the k-points): 59 s on 4 vCPUs (AMD EPYC).", "Together these used 5.3 vCPU-hours."]}}